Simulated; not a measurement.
{"formula": "MnInPuCl6", "space_group": "P-31c", "property": "electric field gradients and quadrupole couplings", "method": {"name": "r²SCAN+U (U = 1.7 eV on Mn and 1 eV on Pu)", "program": "dft", "known_error": "In our tests on 74 crystals, none a known magnet or with a U, 83 quadrupole couplings lay typically 10% from the measured ones, but small ones can be far off, and in four salts with nearly degenerate d orbitals Fe's Mössbauer splittings were mostly 1.6 to 3 times too large."}, "notes": ["The gradients are for atoms at rest. Vzz is the tensor's principal value of largest size. A coupling is the size of eQVzz/h, for the isotope's tabulated quadrupole moment Q (Stone, IAEA, INDC(NDS)-0833, 2021).", "Spin–orbit coupling is left out, which can move the gradients at and beside In and Pu. In our tests it moved some heavy elements' by next to nothing, and Bi's in Bi₂Se₃ by over half.", "The remaining notes are on the crystal's structure and ground state.", "In our tests on five chlorides and bromides, the gap in r²SCAN with a U was up to 1.5 eV too narrow.", "With spin–orbit coupling a gap in r²SCAN+U is usually too narrow, so it needn't be nearer the real one than the gap without.", "r²SCAN+U can choose the wrong magnetic order, or give one to a crystal that really has none."], "caution": "Some of these results are doubtful; see the notes after them.", "values": {"sites": {"Mn": {"Vzz_1e21_V_per_m2": -0.152, "asymmetry": 0.85, "isotope": "55Mn", "quadrupole_coupling_size_MHz": 1.21, "highest_NQR_line_MHz": 0.329}, "In": {"Vzz_1e21_V_per_m2": -0.89, "asymmetry": 0.29, "isotope": "115In", "quadrupole_coupling_size_MHz": 16.6, "highest_NQR_line_MHz": 2.75}, "Pu": {"Vzz_1e21_V_per_m2": null}, "Cl": {"Vzz_1e21_V_per_m2": -5.47, "asymmetry": 0.36, "isotope": "35Cl", "quadrupole_coupling_size_MHz": 10.8, "highest_NQR_line_MHz": 5.52}}}, "structure": {"cell": {"a": 6.906, "c": 13.63}, "sites": [["Mn", "2c", "1/3", "2/3", 0.25], ["In", "2b", 0, 0, 0], ["Pu", "2d", "2/3", "1/3", 0.25], ["Cl", "12i", 0.0201, 0.3778, 0.1412]], "relaxed_in": "r²SCAN+U (U = 1.7 eV on Mn and 1 eV on Pu)", "starting_structure": "a calculated one from the Alexandria database"}, "ground_state": {"method": "r²SCAN+U", "program": "dft", "energy_above_hull_meV_per_atom": 34, "magnetic_order": "antiferromagnetic"}, "notes_on_the_results": {"notes": ["In 10²¹ V/m², Vzz comes out as +13.3 (asymmetry 0.29) at Pu. That isn't given as a value, since the f shell may be partly filled, and this calculation can't be relied on for which of its orbitals are filled.", "By Löwdin's projections, Cl's p orbital along the axis of Vzz holds 1.89 electrons, and the two across it 1.80 each on average. These counts move charge from anions to cations, so they compare only between sites with like neighbours, and to about 0.03 electron. In our tests an imbalance of under 0.2 electron followed the gradient poorly.", "The gradients are those of the magnetic state, whose order, uneven filling of the orbitals or slight distortion can give a site a gradient or an asymmetry that the structure's symmetry forbids. Where it makes a site's atoms differ, the largest is given. Vzz runs from −5.47 to −4.99 at Cl. An NQR line leaves out the hyperfine field of that order, which would split it.", "Where the asymmetry is near 1, Vzz's sign and axis say little.", "The remaining notes are on the crystal's structure and ground state.", "The ground state's moments on plutonium are the spins alone, without the orbital moments that spin–orbit coupling brings. The real moments on plutonium, and their order, may be quite different, or they may vanish.", "An order of the f orbitals strains the crystal by up to 0.2% and shifts atoms by up to 0.02 Å, which is averaged out in the structure that is given.", "The electrons with a U may settle in several states, and this is the lowest that a search found in this cell."]}, "run_times": {"this_property": ["r²SCAN+U single point with electric field gradients (18 atoms, 75 k-points, spin-polarised): 2.2 min on 16 vCPUs (Intel Xeon).", "r²SCAN+U single point (18 atoms, 75 k-points, spin-polarised): 2.2 min on 16 vCPUs (Intel Xeon).", "Together these used 72 vCPU-minutes."]}}